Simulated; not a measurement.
{"material": "amorphous SiO₂/largely crystalline HfO₂ with an oxide layer of 50% P and 50% Yb, at 3.6×10¹⁴ cations/cm²", "family": "thinner and thicker dipole layers between amorphous silica and largely crystalline hafnia", "design": {"dopant": "P", "codopant": "Yb", "share": 50, "cations": 4}, "added_cations_1e14_per_cm2": {"P": 1.81, "Yb": 1.81}, "method": "Learned potentials made this structure. NEP89 quenched the two films, and PET-MAD relaxed them, and then, with every mass set to 25 u, melted the middle of the stack at 5000 K, held it at 3200 K for 4.5 ps, cooled it to 1400 K in 9 ps and then to 100 K, and relaxed it. r²SCAN in VASP at 420 eV (PAW, Γ point, dipole correction) then relaxed it for up to 12 steps, towards 0.12 eV/Å. Atoms tagged 0 stayed where the potentials put them, and those tagged 2 moved as one body. A threshold shift is the vacuum step of a blank, which is the same stack with a layer of HfO₂, less this stack's. The learned potential is poor for open 4f shells, so it melted Lu in place of Yb, and only the DFT relaxation tells the two apart. There Yb is trivalent, with its 4f electrons held in the core, so their levels are left out of the gap. In trials with P alone, at eight cations a cell, no chain of bonds joined the silica to the hafnia in 3 of 16 cells. The shift of such a cell is that of two separate faces with the oxide between them, and not of a bonded gate stack. Our DFT code has no PAW file of Eu, Gd or Yb with 4f in the core, so VASP calculated these cells. The undoped ones are our DFT code's. The blank's layer has as many cations as this one. What HSE06 adds to the blank is taken from a blank with eight. No cell was tested for whether bonds still join the silica to the hafnia.", "check_against_measurements": "At this dose the method failed its check. With La, Al and Y, mean shifts from the blank were 0.165 V off, where predicting no shift gives 0.166, though the three came out in the measured order. From the stack with no layer, which wasn't the check's zero, they were 0.05 V off. The measured values were interpolated or scaled from other doses, and the other elements and quantities are unchecked at this one. No measured shift was compared for P. No measured shift was compared for Yb.", "limits": "There is no silicon channel, gate metal or fixed charge, and the layer was put at the interface by hand. The potentials have no explicit long-range electrostatics. PET-MAD's energies favour large dipoles more than r²SCAN's do, so it probably exaggerates differences between layers. The slab's free faces can set its gap. The melt's height is fixed by an assumed volume for each oxide, which the added thickness mostly repeats.", "note": "This is one small glass. Its step scatters from glass to glass by 0.6 to 1.2 V, depending on the layer, so only the mean of many is a prediction. A state's shares are of its weight inside VASP's PAW spheres, and another division would give other shares.", "zero_of_the_shifts": "The blank only adds HfO₂ to HfO₂, which should shift nothing, yet its vacuum step lies 0.21 ± 0.05 V from that of the stack with no layer, for an unknown cause. So the zero of these shifts is unsure by about that much, and those from the blank were mostly more negative than the measured ones. This layer's mean shift is negative from the blank and positive from the stack with no layer, so the calculation doesn't show which way it moves a threshold.", "threshold_shift_of_all_cells_V": {"mean": -0.205, "standard_error": 0.078, "cells": 126, "mean_from_the_stack_with_no_layer": 0.014}, "r2SCAN": {"vacuum_step_hafnia_less_silica_eV": -0.69, "slab_gap_eV": 4.439, "highest_filled_state_shares": {"O": 0.94, "Si": 0.0, "Hf": 0.06, "Yb": 0.0, "P": 0.0}, "lowest_empty_state_shares": {"O": 0.19, "Si": 0.0, "Hf": 0.81, "Yb": 0.0, "P": 0.0}, "threshold_shift_V": -1.681, "largest_force_left_eV_per_angstrom": 0.082, "dopants": {"P": {"effective_coordination_number": 3.95, "oxygen_bond_angstrom": 1.537, "share_of_its_oxygens_on_Si": 0.12, "share_of_its_oxygens_on_Hf": 0.62}, "Yb": {"effective_coordination_number": 4.16, "oxygen_bond_angstrom": 2.153, "share_of_its_oxygens_on_Si": 0.56, "share_of_its_oxygens_on_Hf": 0.22}}, "Si_O_Si_bridges": 45, "oxygens_on_one_Si": 6, "O_O_bonds": 0}, "structure_from_the_learned_potentials": {"cell_angstrom": [10.5, 10.5, 29.0], "elements": "O O Si O Si Si Si O O O O Si O O O O O O O Si O Si O Si O Si Si O O Si O Si O O O O O Si O O Si O Si Si O O Si O O O O Si Si O O O Si O Si O O O O O O O O Si O Si Si O O O O O Hf O O Hf Hf Hf O O Hf O O O O O Hf O O Hf Hf Hf Hf O O O O O Hf O Hf O O O Hf O O O O O O O Hf Hf Hf Hf Hf O Hf Hf O O O O O O Hf O O Hf O O O Hf O O Hf O O O O Yb O O P O O Yb O O O P", "tags": "101011100100100101101010100100100100001110111010000001001110011101100010112121111111211222211212121111211221211222221111112121111111211112211111111111111111", "positions_angstrom": [[3.352, 1.37, 10.204], [4.858, 1.587, 7.843], [5.162, 7.098, 9.608], [4.294, 5.002, 6.921], [0.495, 4.034, 11.76], [2.47, 1.497, 11.563], [1.43, 9.445, 12.702], [9.667, 4.363, 6.326], [8.791, 8.791, 8.469], [1.63, 2.881, 11.699], [9.619, 6.216, 7.989], [8.195, 3.984, 6.946], [1.509, 8.07, 11.806], [8.882, 0.385, 5.374], [7.023, 5.058, 6.59], [9.79, 3.744, 10.712], [2.601, 3.229, 6.11], [3.665, 1.29, 12.64], [7.554, 2.348, 10.643], [2.325, 1.642, 6.21], [8.5, 5.467, 14.686], [7.65, 1.052, 6.22], [1.475, 0.228, 11.68], [9.894, 7.629, 8.725], [4.9, 0.102, 14.582], [5.708, 5.776, 7.178], [1.197, 8.036, 6.45], [6.7, 2.943, 13.688], [0.794, 8.129, 8.047], [0.125, 5.529, 6.895], [5.962, 8.508, 9.887], [8.999, 10.402, 8.475], [2.305, 1.253, 7.814], [0.136, 9.433, 13.606], [0.942, 1.291, 5.468], [7.701, 0.554, 7.772], [5.988, 5.991, 8.766], [3.509, 1.893, 8.72], [7.513, 10.106, 11.565], [7.092, 7.607, 12.052], [0.42, 6.927, 11.551], [0.524, 9.231, 5.597], [6.355, 8.97, 11.378], [4.153, 10.35, 13.202], [10.382, 4.289, 13.261], [8.339, 3.732, 8.543], [9.953, 5.686, 14.07], [3.242, 3.494, 8.73], [4.696, 9.592, 7.286], [5.389, 7.23, 6.516], [7.774, 2.646, 6.167], [4.857, 0.524, 6.585], [4.173, 8.086, 7.194], [7.498, 5.048, 10.901], [3.883, 7.493, 8.688], [3.593, 0.827, 5.601], [8.259, 3.754, 10.176], [2.828, 9.472, 13.541], [6.536, 6.03, 11.773], [1.544, 5.079, 7.555], [6.196, 0.616, 5.687], [9.143, 1.422, 12.533], [1.12, 5.485, 11.332], [9.985, 7.383, 10.31], [0.556, 6.672, 5.829], [9.258, 0.482, 9.954], [9.854, 6.812, 12.813], [10.387, 0.167, 5.954], [2.803, 8.039, 6.333], [2.924, 4.26, 7.325], [8.382, 1.044, 11.204], [10.269, 0.291, 7.565], [4.913, 2.794, 20.424], [8.547, 1.122, 20.792], [6.098, 4.531, 21.802], [4.748, 4.532, 17.859], [1.823, 6.278, 22.779], [3.473, 8.13, 19.001], [2.102, 4.131, 15.653], [0.787, 6.64, 17.11], [7.338, 6.368, 16.133], [4.409, 8.125, 17.261], [10.449, 2.684, 15.557], [0.424, 8.204, 18.429], [9.508, 1.029, 22.557], [9.784, 2.832, 18.798], [7.667, 8.129, 15.093], [6.096, 1.031, 21.809], [8.294, 2.779, 22.903], [3.153, 8.029, 22.74], [6.986, 6.283, 21.184], [5.196, 6.726, 15.966], [2.827, 6.643, 16.796], [1.823, 9.775, 22.782], [4.105, 7.956, 20.953], [6.986, 2.78, 21.184], [1.206, 2.273, 19.244], [8.292, 6.273, 22.899], [7.493, 9.939, 19.245], [0.518, 5.164, 18.348], [7.946, 0.122, 14.55], [2.762, 9.548, 16.998], [9.51, 4.529, 22.544], [4.709, 2.26, 16.606], [6.254, 3.157, 17.478], [3.149, 1.027, 22.73], [0.072, 2.771, 21.84], [7.857, 6.343, 19.385], [6.986, 9.781, 21.187], [8.542, 4.395, 20.76], [2.714, 6.238, 20.973], [8.292, 9.775, 22.91], [0.071, 6.276, 21.843], [0.07, 9.775, 21.852], [6.096, 8.031, 21.811], [0.783, 4.524, 23.617], [4.094, 4.604, 20.965], [4.091, 0.997, 20.882], [7.232, 9.856, 16.262], [9.092, 4.801, 18.751], [3.955, 5.03, 16.147], [7.757, 4.537, 17.32], [9.508, 8.029, 22.552], [8.601, 8.197, 18.651], [3.151, 4.531, 22.728], [5.283, 9.933, 16.971], [0.288, 0.483, 19.074], [2.488, 9.612, 20.888], [1.71, 2.514, 17.388], [2.886, 0.948, 19.152], [3.779, 0.662, 16.134], [5.012, 9.782, 20.429], [0.783, 1.029, 23.626], [8.686, 1.045, 18.634], [4.319, 4.098, 14.118], [5.07, 9.482, 12.175], [9.142, 6.709, 17.237], [1.822, 2.776, 22.777], [0.782, 8.023, 23.624], [8.564, 8.207, 20.774], [1.893, 9.587, 18.884], [5.117, 6.256, 20.294], [6.809, 7.963, 17.523], [2.397, 2.995, 20.8], [8.927, 9.829, 17.312], [8.617, 2.097, 14.472], [7.569, 1.536, 16.81], [6.235, 5.385, 13.215], [1.435, 2.766, 15.875], [7.146, 2.522, 19.158], [6.158, 4.486, 15.561], [8.658, 8.976, 13.443], [5.098, 6.36, 11.057], [2.205, 1.621, 15.183], [0.456, 6.303, 15.15], [5.832, 4.112, 14.069]]}, "structure_after_r2SCAN": {"cell_angstrom": [10.5, 10.5, 29.0], "elements": "O O Si O Si Si Si O O O O Si O O O O O O O Si O Si O Si O Si Si O O Si O Si O O O O O Si O O Si O Si Si O O Si O O O O Si Si O O O Si O Si O O O O O O O O Si O Si Si O O O O O Hf O O Hf Hf Hf O O Hf O O O O O Hf O O Hf Hf Hf Hf O O O O O Hf O Hf O O O Hf O O O O O O O Hf Hf Hf Hf Hf O Hf Hf O O O O O O Hf O O Hf O O O Hf O O Hf O O O O Yb O O P O O Yb O O O P", "tags": "101011100100100101101010100100100100001110111010000001001110011101100010112121111111211222211212121111211221211222221111112121111111211112211111111111111111", "positions_angstrom": [[3.431, 1.317, 10.182], [4.858, 1.587, 7.843], [5.151, 7.061, 9.638], [4.294, 5.002, 6.921], [0.561, 3.922, 11.707], [2.532, 1.388, 11.531], [1.493, 9.319, 12.626], [9.667, 4.363, 6.326], [8.791, 8.791, 8.469], [1.686, 2.769, 11.61], [9.619, 6.216, 7.989], [8.195, 3.984, 6.946], [1.584, 7.942, 11.734], [8.882, 0.385, 5.374], [7.023, 5.058, 6.59], [9.814, 3.64, 10.706], [2.601, 3.229, 6.11], [3.698, 1.186, 12.63], [7.588, 2.265, 10.665], [2.325, 1.642, 6.21], [8.695, 5.256, 14.737], [7.65, 1.052, 6.22], [1.557, 0.101, 11.605], [9.894, 7.629, 8.725], [4.928, -0.018, 14.6], [5.708, 5.776, 7.178], [1.197, 8.036, 6.45], [6.908, 2.749, 13.716], [0.794, 8.129, 8.047], [0.125, 5.529, 6.895], [5.988, 8.442, 9.926], [8.999, 10.402, 8.475], [2.305, 1.253, 7.814], [0.167, 9.309, 13.484], [0.942, 1.291, 5.468], [7.701, 0.554, 7.772], [5.988, 5.991, 8.766], [3.509, 1.893, 8.72], [7.578, 10.004, 11.594], [7.104, 7.497, 12.094], [0.464, 6.819, 11.514], [0.524, 9.231, 5.597], [6.399, 8.891, 11.419], [4.175, 10.257, 13.228], [10.568, 4.153, 13.246], [8.339, 3.732, 8.543], [10.137, 5.508, 14.096], [3.242, 3.494, 8.73], [4.696, 9.592, 7.286], [5.389, 7.23, 6.516], [7.774, 2.646, 6.167], [4.857, 0.524, 6.585], [4.173, 8.086, 7.194], [7.515, 4.972, 10.882], [3.883, 7.493, 8.688], [3.593, 0.827, 5.601], [8.28, 3.675, 10.182], [2.864, 9.338, 13.499], [6.551, 5.91, 11.802], [1.544, 5.079, 7.555], [6.196, 0.616, 5.687], [9.205, 1.32, 12.565], [1.142, 5.38, 11.227], [9.993, 7.346, 10.316], [0.556, 6.672, 5.829], [9.278, 0.441, 9.961], [9.977, 6.66, 12.845], [10.387, 0.167, 5.954], [2.803, 8.039, 6.333], [2.924, 4.26, 7.325], [8.42, 0.961, 11.245], [10.269, 0.291, 7.565], [5.166, 2.455, 20.514], [8.783, 0.798, 20.878], [6.344, 4.194, 21.879], [4.999, 4.2, 17.91], [2.069, 5.94, 22.856], [3.72, 7.827, 19.099], [2.326, 3.83, 15.839], [0.996, 6.306, 17.174], [7.588, 6.088, 16.237], [4.562, 7.816, 17.323], [10.693, 2.401, 15.556], [0.68, 7.854, 18.523], [9.754, 0.691, 22.633], [10.047, 2.494, 18.883], [7.899, 7.847, 15.184], [6.342, 0.693, 21.886], [8.54, 2.441, 22.98], [3.399, 7.692, 22.817], [7.232, 5.946, 21.26], [5.438, 6.44, 16.102], [3.046, 6.33, 16.884], [2.07, 9.437, 22.859], [4.358, 7.618, 21.045], [7.233, 2.442, 21.261], [1.458, 1.922, 19.329], [8.538, 5.936, 22.976], [7.75, 9.616, 19.33], [0.744, 4.826, 18.405], [8.092, -0.156, 14.638], [2.965, 9.233, 17.107], [9.756, 4.192, 22.62], [4.985, 1.879, 16.786], [6.522, 2.832, 17.57], [3.395, 0.689, 22.806], [0.318, 2.434, 21.917], [8.14, 6.012, 19.477], [7.233, 9.443, 21.264], [8.787, 4.055, 20.846], [2.975, 5.903, 21.07], [8.538, 9.437, 22.986], [0.317, 5.939, 21.92], [0.316, 9.437, 21.929], [6.342, 7.693, 21.887], [1.03, 4.187, 23.693], [4.358, 4.264, 21.064], [4.345, 0.658, 20.976], [7.497, 9.534, 16.384], [9.332, 4.452, 18.836], [4.198, 4.743, 16.235], [8.003, 4.227, 17.395], [9.755, 7.692, 22.629], [8.886, 7.876, 18.742], [3.397, 4.193, 22.805], [5.5, 9.555, 16.896], [0.531, 0.149, 19.207], [2.746, 9.281, 20.982], [1.893, 2.071, 17.436], [3.129, 0.603, 19.241], [3.962, 0.372, 16.265], [5.266, 9.448, 20.521], [1.029, 0.692, 23.702], [8.951, 0.722, 18.743], [4.526, 3.844, 14.221], [5.119, 9.41, 12.2], [9.393, 6.394, 17.315], [2.068, 2.438, 22.854], [1.028, 7.686, 23.701], [8.807, 7.879, 20.859], [2.123, 9.253, 18.998], [5.371, 5.92, 20.382], [7.14, 7.677, 17.611], [2.647, 2.645, 20.888], [9.207, 9.527, 17.425], [8.784, 1.812, 14.562], [7.826, 1.224, 16.91], [6.342, 5.18, 13.228], [1.664, 2.449, 15.941], [7.409, 2.224, 19.243], [6.397, 4.232, 15.609], [8.724, 8.722, 13.467], [5.113, 6.273, 11.077], [2.458, 1.352, 15.214], [0.667, 6.064, 15.186], [6.035, 3.898, 14.123]]}, "run_times": ["melt and quench of 2 cells with the learned potential PET-MAD, 64 runs (156 atoms): 1,892 to 5,159 s each on 4 vCPUs (AMD EPYC, Intel Xeon).", "r²SCAN relaxation in VASP, 128 runs (156 atoms): 728 to 9,802 s each on 16 vCPUs (AMD EPYC, Intel Xeon).", "HSE06 single point in VASP, 4 runs (156 atoms): 1,035 to 1,265 s each on 16 vCPUs (AMD EPYC, Intel Xeon)."]}